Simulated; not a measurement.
{"formula": "CsCl", "space_group": "Pm-3m", "property": "the thermal expansion, the Grüneisen parameter, and the volume and bulk modulus when warm", "method": {"name": "quasi-harmonic phonons, starting from the crystal as relaxed in r²SCAN+rVV10", "program": "The DFT code; the learned potential PET-OMAD; the learned potential PET-MAD; the learned potential PET-OMat", "settings": {"functional": "r2SCAN", "axes": false}, "run_in": "r²SCAN+rVV10", "by_quantity": ["bulk modulus: r²SCAN+rVV10, Reuss's bound at 300 K", "Grüneisen parameter, linear thermal expansion: r²SCAN+rVV10, quasi-harmonic to first order, at 300 K", "heat capacity: r²SCAN+rVV10, quasi-harmonic to first order, at constant pressure, with the electrons' part, if any, at 300 K"], "in_general": "Phonons at a few wavevectors are calculated with the crystal pulled and pushed, after relaxing it in the chosen functional. Grüneisen's relation gives the expansion, at the volume of 0 K. Further anharmonicity and magnetic disorder are left out. For 50 simple crystals at 300 K, PBEsol and r²SCAN were typically 5–10% off measurement, and one time in ten a quarter off (Adachi, 2009; Corruccini and Gniewek, 1961; others). The DFT code gives the forces and stresses. Our own scripts take the compliance and the phonons by finite differences, and sum over the modes. Learned potentials, on structures that they relaxed, usually guide the choice of wavevectors and swelling.", "caveats": ["Learned potentials only chose its wavevectors and screened its stability.", "Here the full approximation takes each frequency as a straight line in the strain. In our test on seven cubic crystals, a fifth to a third of its rise over the first-order value came from that simplification.", "This first-order formula was chosen here over the full quasi-harmonic one because it matched measured expansions better, and this crystal may have been among those compared."]}, "caution": "Some of these results are doubtful; see the notes after them.", "structure": {"cell": {"a": 4.085}, "sites": [["Cs", "1a", 0, 0, 0], ["Cl", "1b", 0.5, 0.5, 0.5]], "relaxed_in": "r²SCAN+rVV10", "starting_structure": "a measured one from the Crystallography Open Database"}, "values": {"mean_linear_thermal_expansion_at_300_K_by_r²SCAN+rVV10_in_10⁻⁶/K": 38.7, "mean_linear_thermal_expansion_from_300_to_1000_K_by_r²SCAN+rVV10_in_10⁻⁶/K": null, "mean_Grüneisen_parameter_at_300_K_by_r²SCAN+rVV10": 2.01, "thermal_pressure_coefficient_at_300_K_by_r²SCAN+rVV10_in_MPa/K": 2.38, "Reuss_bulk_modulus_at_300_K_by_r²SCAN+rVV10_in_GPa": "17.9 (and 21.2 at 0 K without vibrations)", "heat_capacity_at_constant_pressure_at_300_K_by_r²SCAN+rVV10_in_J/(K·mol_of_atoms)": 26.2, "volume_at_300_K_with_vibrations_by_r²SCAN+rVV10_in_Å³_per_atom": "35.32 (and 34.08 without them)", "mean_linear_thermal_expansion_at_300_K_in_the_full_quasi-harmonic_approximation_by_r²SCAN+rVV10_in_10⁻⁶/K": null, "share_of_the_positive_part_of_the_expansion_at_300_K_that_modes_with_a_negative_Grüneisen_parameter_cancel_by_r²SCAN+rVV10_in_%": 0}, "notes_on_the_results": {"notes": ["Thermal expansion, quasi-harmonic to first order, in the DFT code with r²SCAN+rVV10. The phonons are frozen waves at 6 special wavevectors, in supercells of up to 12 atoms, with the crystal pulled and pushed by up to 0.8%. The wavevectors were chosen by the learned potentials PET-OMAD and PET-MAD, which give 54.2 and 31.3 × 10⁻⁶/K for the mean coefficient, on structures that the potentials relaxed and DFT didn't. In our tests such a set typically missed a denser one's mean coefficient by 1%, and one time in ten by 4%.", "At 300 K the mean linear coefficient is 38.7 × 10⁻⁶/K. The mean coefficient is 34.0 at 100 K, 37.9 at 200 K and 38.9 at 400 K. By 500 K its mean length has changed by over 1.7%, beyond which this first-order theory isn't trusted. At face value, and if the crystal stays solid, it gives 39.1 at 500 K, 39.2 at 700 K, 39.3 at 1000 K, 39.3 at 1300 K and an average of 39.1 from 300 to 1000 K, which isn't counted as a result. The modes and the stiffness are kept as at 0 K, so a real crystal's coefficient usually rises further when hot.", "At 300 K the coefficient is the mean Grüneisen parameter, 2.01, times the heat capacity, 1.19 J/(K cm³), over three times the bulk modulus, 20.5 GPa by Reuss's bound, all at the volume that zero-point motion gives at 0 K. The first two multiply to the thermal pressure coefficient, by which the pressure rises at fixed volume: 2.38 MPa/K. The full quasi-harmonic approximation, which lets the crystal soften as it swells, gives 54.0 × 10⁻⁶/K, which differs by over 15%, and so isn't counted as a result. In our test on alkali halides it was, in PBEsol, 30 to 60% above measurement, and in r²SCAN 10 to 25%, while the first-order value was within 10% in both. Here the full approximation takes each frequency as a straight line in the strain. In our test on seven cubic crystals, a fifth to a third of its rise over the first-order value came from that simplification.", "The lower half of the modes, at 55 cm⁻¹ on average and with 94% of their kinetic energy on Cs, have a Grüneisen parameter of 1.82, and add 17.8 × 10⁻⁶/K to the mean coefficient. For the upper half (120 cm⁻¹, 94% on Cl) those are 2.19 and 20.9. In our test, a finer set of wavevectors typically moved such a parameter by under 0.1, but by up to 0.4, and a frequency by up to 6%. No mode at these wavevectors has a negative Grüneisen parameter.", "Zero-point motion changes the static crystal's volume by +0.74%, and warming to 300 K by a further +2.90%, which makes 35.32 Å³ per atom. That takes the bulk modulus from the static crystal's 21.2 GPa to 17.9. The heat capacity at 300 K is 24.5 J/(K·mol of atoms) at constant volume, and 26.2 at constant pressure.", "The calculated modes' frequencies follow, in cm⁻¹ at the volume of 0 K, with each one's Grüneisen parameter under an even pressure in brackets. At q = (1/6, 1/6, 0), which stands for 14.8% of the zone: 29 (3.01), 33 (0.37), 53 (2.27), 103 (2.74), 111 (2.57), 153 (1.33). At q = (1/2, 1/6, 0), which stands for 14.8% of the zone: 44 (3.07), 52 (2.25), 80 (1.17), 98 (2.76), 108 (2.55), 146 (1.48). At M, which stands for 3.7% of the zone: 41 (3.32), 2 × 62 (0.59), 93 (2.93), 2 × 126 (2.16). At q = (1/3, 1/6, 1/6), which stands for 29.6% of the zone: 47 (2.25), 47 (1.58), 72 (1.72), 109 (2.47), 110 (2.47), 140 (1.51). At q = (1/2, 1/3, 1/6), which stands for 29.6% of the zone: 50 (2.50), 61 (1.41), 68 (1.00), 105 (2.49), 121 (2.20), 130 (1.89). At q = (1/2, 1/2, 1/3), which stands for 7.4% of the zone: 62 (2.11), 2 × 66 (1.67), 121 (2.03), 2 × 127 (1.97). Here q is in the reciprocal axes of the conventional cell.", "In DFT the crystal is stable at the wavevectors that were calculated, near the volume that zero-point motion gives it, and hasn't been tested elsewhere. It is stable throughout the zone in the learned potentials PET-OMAD, PET-MAD and PET-OMat, on structures that the potentials relaxed and DFT didn't. Left out are defects, melting and other changes of phase, and any anharmonicity beyond the modes' shift with strain."], "on_the_method": {"caveats": ["The wavevectors were chosen by the learned potentials PET-OMAD and PET-MAD, which give 54.2 and 31.3 × 10⁻⁶/K for the mean coefficient, on structures that the potentials relaxed and DFT didn't. In our tests such a set typically missed a denser one's mean coefficient by 1%, and one time in ten by 4%.", "The full quasi-harmonic approximation, which lets the crystal soften as it swells and here, as a simplification, takes each frequency as a straight line in the strain, gives 54.0 × 10⁻⁶/K, which differs by over 15%, and so isn't counted as a result. In our test on alkali halides it was, in PBEsol, 30 to 60% above measurement, and in r²SCAN 10 to 25%, while the first-order value was within 10% in both.", "For the upper half (120 cm⁻¹, 94% on Cl) those are 2.19 and 20.9. In our test, a finer set of wavevectors typically moved such a parameter by under 0.1, but by up to 0.4, and a frequency by up to 6%."]}}, "run_times": {"this_calculation": ["The learned potential PET-OMAD, relaxation, and quasi-harmonic phonons in supercells (2-atom unit cell): 25 s on 4 vCPUs (AMD EPYC).", "The learned potential PET-MAD, relaxation, and quasi-harmonic phonons in supercells (2-atom unit cell): 34 s on 4 vCPUs (AMD EPYC).", "The learned potential PET-OMat, relaxation, and quasi-harmonic phonons in supercells (2-atom unit cell): 27 s on 4 vCPUs (AMD EPYC).", "r²SCAN+rVV10 single point, 22 runs: from 4 s (2 atoms, 500 k-points) to 6.2 min (12 atoms, 36 k-points) on 4 vCPUs (Intel Xeon), summing to 67 min.", "Together these used 4.5 vCPU-hours."]}}